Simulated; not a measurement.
{"formula": "MgNi3Sn2", "space_group": "P6/mmm", "property": "electric field gradients and quadrupole couplings", "method": {"name": "r²SCAN", "program": "our DFT code", "known_error": "In our tests on 74 crystals, 83 quadrupole couplings of various elements lay typically 10% from the measured ones, and within 25% four times in five, though small ones can be far off."}, "notes": ["The gradients are for atoms at rest. Vzz is the tensor's principal value of largest size. A coupling is the size of eQVzz/h, for the isotope's tabulated quadrupole moment Q (Stone, IAEA, INDC(NDS)-0833, 2021).", "Spin–orbit coupling is left out, which can move the gradients at and beside Sn. In our tests it moved some heavy elements' by next to nothing, and Bi's in Bi₂Se₃ by over half.", "The gradient at Ni is less sure than the known error says. In our repeats of gradients over 0.3 × 10²¹ V/m² that passed our other checks, our DFT code's and VASP's sizes differed by over a quarter at 17 of 48 sites of Ni and 12 of 44 of Ir, against 4% of all others."], "caution": "Some of these results are doubtful; see the notes after them.", "values": {"sites": {"Mg": {"Vzz_1e21_V_per_m2": 0.34, "asymmetry": 0.0, "Vzz_axis": "along c", "isotope": "25Mg", "quadrupole_coupling_size_MHz": 1.64, "highest_NQR_line_MHz": 0.492}, "Ni": {"Vzz_1e21_V_per_m2": 3.71, "asymmetry": 0.24, "isotope": "61Ni", "quadrupole_coupling_size_MHz": 14.5, "highest_NQR_line_MHz": 7.34}, "Sn": {"Vzz_1e21_V_per_m2": -21.9, "asymmetry": 0.0}}}, "structure": {"cell": {"a": 5.364, "c": 4.026}, "sites": [["Mg", "1a", 0, 0, 0], ["Ni", "3g", 0.5, 0, 0.5], ["Sn", "2c", "1/3", "2/3", 0]], "relaxed_in": "r²SCAN", "starting_structure": "a guess, made by putting other elements into a known structure and scaling its cell"}, "ground_state": {"method": "r²SCAN", "program": "our DFT code", "energy_above_hull_meV_per_atom": 234, "magnetic_order": "none"}, "notes_on_the_results": {"notes": ["At Ni and Sn, a coarser mesh of k-points may change the gradient by up to a quarter, or by 0.04 × 10²¹ V/m² where it is small."]}, "run_times": {"this_property": ["Our DFT code, r²SCAN single point with electric field gradients, 2 runs (6 atoms): 24 s (2,304 k-points) and 41 s (4,500 k-points) on 4 vCPUs (AMD EPYC)."]}}